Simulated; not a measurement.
{"formula": "MgHfN2", "space_group": "R-3m", "property": "Seebeck coefficient against doping and temperature", "of": {"carriers": "holes"}, "method": {"name": "Boltzmann equation at a constant relaxation time, on HSE06's bands with spin–orbit coupling, as our own script fitted them to its levels and r²SCAN's", "program": "The DFT code and BoltzTraP2 26.3.1", "known_error": "In our only tests with gaps over 1 eV in r²SCAN, on three oxides and TiCoSb, whose gaps reach 2.2 eV, it fell short of all 14 measured coefficients, typically by a third."}, "notes": ["BoltzTraP2 interpolated the bands from 336 k-points that symmetry leaves distinct, and misses further points near the edges by about 2 meV.", "Each mass is that of one parabolic band with as many holes and the same conductivity or Seebeck coefficient.", "The values without an axis are for grains of all orientations side by side.", "While one sign of carrier conducts, the coefficient depends on how the relaxation time changes with energy, and not on its length. The second set of values has scattering in proportion to the density of states, which in doped crystals missed measurements by more, nearly always falling short, and sometimes had the wrong sign.", "Doping only moves the Fermi level in the static crystal's bands, which is crude at 10²¹ per cm³. Phonon drag and polarons are left out, and whether the crystal can be so doped or so heated isn't calculated.", "The remaining notes are on the crystal's structure and ground state.", "The gap in r²SCAN is typically 20 to 30% too narrow, by our tests."], "caution": "Some of these results are doubtful; see the notes after them.", "values": {"net_doping_per_cm3": [1e+18, 1e+19, 1e+20, 1e+21], "seebeck_coefficient_microvolt_per_K": {"300 K": [494, 307, 175, 75], "600 K": [669, 472, 288, 132], "900 K": [743, 545, 350, 173]}, "seebeck_coefficient_with_scattering_by_density_of_states_microvolt_per_K": {"300 K": [380, 190, 45, 52], "600 K": [526, 330, 156, 85], "900 K": [621, 424, 239, 115]}, "seebeck_coefficient_by_axis_microvolt_per_K": {"a": {"300 K": [473, 284, 148, 81], "600 K": [651, 455, 275, 141], "900 K": [742, 544, 352, 184]}, "c": {"300 K": [603, 414, 249, 67], "600 K": [707, 509, 311, 117], "900 K": [744, 546, 347, 152]}}, "conductivity_over_relaxation_time_1e18_per_ohm_m_s": {"300 K": [0.039, 0.37, 3.1, 25], "600 K": [0.029, 0.29, 2.8, 26], "900 K": [0.027, 0.27, 2.7, 26]}, "conductivity_over_relaxation_time_by_axis_1e18_per_ohm_m_s": {"a": {"300 K": [0.048, 0.46, 3.4, 22], "600 K": [0.03, 0.3, 2.8, 24], "900 K": [0.027, 0.27, 2.6, 25]}, "c": {"300 K": [0.019, 0.2, 2.5, 31], "600 K": [0.027, 0.28, 2.9, 29], "900 K": [0.028, 0.28, 2.8, 27]}}, "fermi_level_below_the_valence_band_top_eV": {"300 K": [-0.07, -0.01, 0.07, 0.2], "600 K": [-0.24, -0.12, 0.01, 0.18], "900 K": [-0.43, -0.25, -0.07, 0.16]}, "conductivity_mass_in_electron_masses": {"300 K": [0.73, 0.76, 0.91, 1.1], "600 K": [0.97, 0.97, 1.0, 1.1], "900 K": [1.0, 1.0, 1.1, 1.1]}, "seebeck_mass_in_electron_masses": {"300 K": [1.0, 1.1, 1.7, 2.6], "600 K": [1.9, 2.0, 2.1, 2.5], "900 K": [2.3, 2.3, 2.4, 2.5]}, "highest_power_factor_over_relaxation_time_1e10_W_per_m_K2_s": {"300 K": 15, "600 K": 45, "900 K": 77}, "doping_at_that_power_factor_per_cm3": {"300 K": 5e+20, "600 K": 1e+21, "900 K": 1e+21}, "seebeck_coefficient_at_that_power_factor_microvolt_per_K": {"300 K": 104, "600 K": 132, "900 K": 173}, "gap_of_these_bands_eV": 2.14}, "structure": {"cell": {"a": 3.182, "c": 15.351}, "sites": [["Mg", "3a", 0, 0, 0], ["Hf", "3b", 0, 0, 0.5], ["N", "6c", 0, 0, 0.2456]], "relaxed_in": "r²SCAN", "starting_structure": "a calculated one from the Alexandria database"}, "ground_state": {"method": "r²SCAN", "program": "dft", "energy_above_hull_meV_per_atom": 13, "magnetic_order": "none"}, "notes_on_the_results": {"notes": ["The bands are r²SCAN's, corrected by a fit to HSE06's own levels at 64 k-points. Near the edges the fit misses a point that is left out of it by about 3 meV, on average.", "The bands have a gap of 2.14 eV, against a gap of 1.55 eV in r²SCAN with spin–orbit coupling.", "Within 0.3 eV of their top, the valence bands have maxima at Γ (one valley), at Γ (one valley, 0.09 eV lower) and at Γ (one valley, 0.20 eV lower).", "The highest power factor is sought among the dopings of 10¹⁷ to 10²¹ per cm³ that give the coefficient the carriers' own sign, and leave the Fermi level within 0.5 eV of the gap. At 600 and 900 K it is still rising at one of those limits.", "The remaining notes are on the crystal's structure and ground state.", "The crystal lies 13 meV per atom above another structure of this formula, one built by analogy with a form of MgZrN₂, in space group I4_1/amd."]}, "run_times": {"this_property": ["r²SCAN+SOC single point with band energies, 5 runs (4 atoms, 196 k-points): from 6 s (bands at 8 k-points) to 15 s (bands at 141 k-points) on 4 vCPUs (AMD EPYC), summing to 55 s.", "Gaussian-process model of a hybrid's correction to the bands, 3 runs: 1 to 2 s each on 4 vCPUs (AMD EPYC), summing to 4 s.", "HSE06+SOC single point with band energies, 2 runs (4 atoms, 108 k-points, light settings): 21 s (bands at 28 k-points) and 21 s (bands at 20 k-points) on 16 vCPUs (AMD EPYC).", "BoltzTraP2, band interpolation and Boltzmann transport (4 atoms, 4 bands, 336 irreducible k-points): 12 s on 4 vCPUs (Intel Xeon).", "BoltzTraP2, band interpolation and search for valleys (4 atoms, 4 bands, 336 irreducible k-points): 9 s on 4 vCPUs (Intel Xeon).", "Together these used 17 vCPU-minutes."]}}